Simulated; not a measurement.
{"formula": "C7H4IN", "space_group": "P2_1/c", "property": "electric field gradients and quadrupole couplings", "method": {"name": "r²SCAN+rVV10", "program": "dft", "known_error": "In our tests on 74 crystals, 83 quadrupole couplings of various elements lay typically 10% from the measured ones, and within 25% four times in five, though small ones can be far off."}, "notes": ["The gradients are for atoms at rest. Vzz is the tensor's principal value of largest size. A coupling is the size of eQVzz/h, for the isotope's tabulated quadrupole moment Q (Stone, IAEA, INDC(NDS)-0833, 2021). A site's number counts its element's sites in the structure's order.", "Spin–orbit coupling is left out, which can move the gradients at and beside I. In our tests it moved some heavy elements' by next to nothing, and Bi's in Bi₂Se₃ by over half.", "Our tests had no ²H, and no ¹⁴N in a molecule. Where water or a CH₃, NH₃ or NH₄ group turns, a measured coupling is an average, and can be far smaller.", "The remaining notes are on the crystal's structure and ground state.", "In a crystal of molecules, the gap in r²SCAN+rVV10 was typically 35 to 45% narrower than by G₀W₀ in our tests."], "values": {"sites": {"C1": {"Vzz_1e21_V_per_m2": 3.11, "asymmetry": 0.29}, "C2": {"Vzz_1e21_V_per_m2": 3.0, "asymmetry": 0.19}, "C3": {"Vzz_1e21_V_per_m2": 3.2, "asymmetry": 0.08}, "C4": {"Vzz_1e21_V_per_m2": -2.03, "asymmetry": 0.2}, "C5": {"Vzz_1e21_V_per_m2": -3.03, "asymmetry": 0.3}, "C6": {"Vzz_1e21_V_per_m2": -3.7, "asymmetry": 0.04}, "C7": {"Vzz_1e21_V_per_m2": 2.9, "asymmetry": 0.36}, "H1": {"Vzz_1e21_V_per_m2": 2.85, "asymmetry": 0.06, "isotope": "2H", "quadrupole_coupling_size_MHz": 0.197, "highest_NQR_line_MHz": 0.151}, "H2": {"Vzz_1e21_V_per_m2": 2.82, "asymmetry": 0.06, "isotope": "2H", "quadrupole_coupling_size_MHz": 0.195, "highest_NQR_line_MHz": 0.149}, "H3": {"Vzz_1e21_V_per_m2": 2.83, "asymmetry": 0.06, "isotope": "2H", "quadrupole_coupling_size_MHz": 0.196, "highest_NQR_line_MHz": 0.15}, "H4": {"Vzz_1e21_V_per_m2": 2.76, "asymmetry": 0.08, "isotope": "2H", "quadrupole_coupling_size_MHz": 0.191, "highest_NQR_line_MHz": 0.147}, "N": {"Vzz_1e21_V_per_m2": -7.99, "asymmetry": 0.11, "isotope": "14N", "quadrupole_coupling_size_MHz": 3.95, "highest_NQR_line_MHz": 3.07}, "I": {"Vzz_1e21_V_per_m2": 109, "asymmetry": 0.1, "Vzz_axis": "towards a neighbouring C", "isotope": "127I", "quadrupole_coupling_size_MHz": 1814, "highest_NQR_line_MHz": 543}}}, "structure": {"cell": {"a": 7.704, "b": 4.121, "c": 22.537, "beta": 107.22}, "sites": [["C", "4e", 0.0033, 0.0662, 0.4216], ["C", "4e", 0.0338, 0.7266, 0.8327], ["C", "4e", 0.0723, 0.1204, 0.6308], ["C", "4e", 0.1883, 0.1447, 0.4378], ["C", "4e", 0.217, 0.6447, 0.8493], ["C", "4e", 0.266, 0.1671, 0.9921], ["C", "4e", 0.2976, 0.0399, 0.4017], ["H", "4e", 0.0265, 0.1259, 0.2081], ["H", "4e", 0.08, 0.655, 0.0508], ["H", "4e", 0.2148, 0.1851, 0.6433], ["H", "4e", 0.4399, 0.1053, 0.4148], ["N", "4e", 0.326, 0.015, 0.0367], ["I", "4e", 0.3751, 0.6852, 0.2942]], "relaxed_in": "r²SCAN+rVV10", "starting_structure": "a measured one from the Crystallography Open Database"}, "ground_state": {"method": "r²SCAN+rVV10", "program": "dft", "energy_above_hull_meV_per_atom": 377, "magnetic_order": "none"}, "notes_on_the_results": {"notes": ["Among the atoms of I, Vzz lies along 2 different directions.", "By Löwdin's projections, I's p orbital along the axis of Vzz holds 1.10 electrons, and the two across it 1.93 each on average. These counts move charge from anions to cations, so they compare only between sites with like neighbours, and to about 0.03 electron. In our tests such counts followed large changes of a gradient, but not always those of about 10%."]}, "run_times": {"this_property": ["r²SCAN+rVV10 single point with electric field gradients (52 atoms, 56 k-points): 23 s on 16 vCPUs (Intel Xeon).", "r²SCAN+rVV10 single point (52 atoms, 56 k-points): 22 s on 16 vCPUs (AMD EPYC).", "Together these used 12 vCPU-minutes."]}}